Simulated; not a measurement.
{"formula": "Co2Si", "space_group": "Pnma", "property": "pair of antisites", "of": {"defect": "Co and Si on each other's sites", "charge": 0}, "method": {"name": "r²SCAN supercell, relaxed in a fixed cell", "program": "dft", "known_error": "It wasn't checked against measurement; in seven tests a larger cell changed it by up to 0.34 eV, and may change it by more where the two atoms aren't neighbours or leave their sites."}, "notes": ["Those differ slightly, which adds to the error of any difference between the runs, and can by itself fail a check.", "Two nearby atoms of unlike elements, from among Co and Si, were exchanged in a ferromagnetic supercell of 72 atoms that repeats every 9.3 Å, and all atoms were relaxed in the fixed cell.", "An element's sites are numbered in the order in which the structure lists them.", "The remaining notes are on the crystal's structure and ground state.", "r²SCAN puts the magnetic metals Cr, Fe and Co too low in energy beside many of their compounds, so one that has been made can seem unstable, most of all where that element is among its competing phases.", "r²SCAN can give a metal moments that are too large, or that the real one lacks, and can choose the wrong order."], "caution": "The crystal's structure or ground state is in some doubt; see the notes after the results.", "structure": {"cell": {"a": 4.853, "b": 3.705, "c": 6.966}, "sites": [["Co", "4c", 0.0353, 0.25, 0.2211], ["Co", "4c", 0.1726, 0.25, 0.5633], ["Si", "4c", 0.201, 0.25, 0.8961]], "relaxed_in": "r²SCAN", "starting_structure": "a measured one from the Crystallography Open Database"}, "values": {"energy_to_exchange_two_nearby_atoms_eV": 1.34}, "ground_state": {"method": "r²SCAN", "program": "dft", "energy_above_hull_meV_per_atom": 4, "magnetic_order": "ferromagnetic"}, "notes_on_the_results": {"notes": ["The cheapest pair is Co1–Si (2.33 Å), whose exchange takes 1.34 eV.", "The mean distance to the atoms that were nearest to each site goes from 2.49 to 2.48 Å with Si on Co1's site (8 Co and 4 Si, which end at 2.32 to 2.65 Å) and from 2.32 to 2.35 Å with Co on Si's site (1 Si and 6 Co).", "The exchanged atoms' moments: Co +2.0 μB, against +1.1 on its own site. Each is counted in a sphere whose size follows the atom's shortest bond, so part of a change can come from that. It changes the crystal's net moment by +1.57 μB.", "A learned potential (PET-OMat) gave DFT its first guesses, and found no other low minimum by pushing the atoms around this pair, leaving aside any in which it goes back. Also relaxed: Co1–Si (2.40 Å), 0.20 eV higher; Co1–Si (2.56 Å), 0.23 eV higher; Co2–Si (2.27 Å), 0.44 eV higher; Co2–Si (2.31 Å), 0.49 eV higher; Co2–Si (2.32 Å), 0.66 eV higher. A further pair was relaxed only with that potential, which puts Co2–Si (2.58 Å) higher, though it can misrank them.", "The remaining notes are on the crystal's structure and ground state.", "Learned potentials relaxed some other structures of this formula and put them higher, and DFT didn't calculate them, so one may still be lower."]}, "run_times": {"this_property": ["The learned potential PET-OMat, relaxations of a supercell with an antisite pair (72 atoms, 7 defect positions): 33 s on 16 vCPUs (Intel Xeon).", "r²SCAN relaxation in a fixed cell, 4 runs (72 atoms, 24 k-points, spin-polarised): from 2.5 min to 5.6 min (both of those: 5 steps) on 16 vCPUs, summing to 14 min.", "r²SCAN relaxation in a fixed cell, 3 runs (72 atoms, 24 k-points, spin-polarised): from 8 s (5 steps) to 8 s (4 steps) on one H100 GPU, summing to 25 s.", "r²SCAN single point, 3 runs (72 atoms, 24 k-points, spin-polarised): 7 to 9 s each on one H100 GPU, summing to 25 s.", "r²SCAN single point, 3 runs (spin-polarised): from 69 s (12 atoms, 1,152 k-points) to 4.3 min (72 atoms, 24 k-points) on 16 vCPUs, summing to 8.7 min.", "r²SCAN single point (12 atoms, 144 k-points, spin-polarised): 10 s on 4 vCPUs (AMD EPYC 9R45).", "r²SCAN single point (72 atoms, 192 k-points, spin-polarised): 21 min on 32 vCPUs (Intel Xeon).", "r²SCAN single point (72 atoms, 24 k-points, spin-polarised): 5.0 min on one H100 GPU.", "Together these used 18 vCPU-hours and 5.8 min of an H100.", "Its runs, timed or not, include those on the perfect crystal."]}}